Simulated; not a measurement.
{"formula": "Y2Pd5Si2", "space_group": "P4/mmm", "property": "surface energy and work function", "of": {"face": "(1 0 1)", "termination": "half a plane of YPd, with Pd at 0.87 Å beneath it as cut"}, "method": {"name": "r²SCAN on a slab", "program": "dft", "known_error": "In our r²SCAN tests, work functions were 0.2 eV too low on average and up to 0.7 (37 faces of 16 crystals), and five elements' mean surface energies within 21% of measurement; compounds' are untested."}, "notes": ["The surface stress is rough: in our test on one face of a metal, it went from 0.8 to 1.9 N/m with the mesh and the thickness.", "The cut leaves half of one plane on each side, and a face that ends in a whole plane can have very different values.", "The slab is bare and stoichiometric. A learned potential (PET-OMat) chose its cut and starting positions, from which r²SCAN relaxed it. A reconstruction may have been missed, and no other thickness was tried."], "values": {"surface_energy_J_per_m2": 1.76, "work_function_eV": 3.58, "tensile_surface_stress_averaged_over_directions_N_per_m": 0.8, "outer_atoms_move_out_from_slab_middle_A": {"Pd": -0.25, "Y": -0.32}}, "structure": {"cell": {"a": 4.137, "c": 8.971}, "sites": [["Y", "1a", 0, 0, 0], ["Y", "1b", 0, 0, 0.5], ["Pd", "1c", 0.5, 0.5, 0], ["Pd", "4i", 0, 0.5, 0.2311], ["Si", "2h", 0.5, 0.5, 0.3697]], "relaxed_in": "r²SCAN", "starting_structure": "a calculated one from the Alexandria database", "slab": {"atoms": 54, "thickness_A": 11.3, "surface_cell": {"a": 8.27, "b": 9.88, "gamma": 90.0}}}, "ground_state": {"method": "r²SCAN", "program": "dft", "energy_above_hull_meV_per_atom": 0, "magnetic_order": "none"}, "notes_on_the_results": {"notes": ["The cut breaks 19.6 Pd–Pd (2.93 Å), 19.6 Y–Pd (2.93 to 3.18 Å), 9.8 Y–Si (3.15 Å) and 4.9 Pd–Si (2.41 Å) bonds per nm², for the two new faces together.", "Another cut of this face gives 1.76 J/m², as the mean of its two sides.", "Another cut of this face gives 1.77 J/m², as the mean of its two sides."]}, "run_times": {"this_property": ["The learned potential PET-OMat, first guess at the structure, which DFT may not use (9 atoms): 9 s on 4 vCPUs (AMD EPYC).", "The learned potential PET-OMat, screening and relaxations of candidate slabs, 4 runs (at most 112 atoms): from 29 s (1 face) to 3.5 min (12 faces) on 16 vCPUs (AMD EPYC), summing to 5.9 min.", "r²SCAN relaxation in a fixed cell, 6 runs (cell with vacuum): from 15 s (18 atoms, 81 k-points, 4 steps) to 3.9 min (54 atoms, 18 k-points, 5 steps) on 16 vCPUs (Intel Xeon), summing to 9.6 min.", "r²SCAN single point, 12 runs: from 13 s (9 atoms, 1,512 k-points) to 3.0 min (54 atoms, 42 k-points, cell with vacuum) on 16 vCPUs, summing to 13 min.", "Together these used 7.7 vCPU-hours.", "These runs were for 6 cuts of its faces together."]}}